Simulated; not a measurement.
{"material": "amorphous Sb₃₁Se₆₉", "nominal_atomic_percent": {"Sb": 31.0, "Se": 69.0}, "how_its_cells_were_made": "A learned potential (a NEP) cooled 6 melts of about 100 atoms (starting temperature 1200 K) at 0.7 to 2.1 K/ps, under 0.3 GPa, and another, PET-MAD, annealed them. VASP, in r²SCAN+rVV10 without spin, then relaxed each glass's atoms and volume at 0 K. The melts were cooled under a load, which was chosen to bring six trial glasses near their measured densities. So fast a quench leaves more disorder than a real glass has, and the composition may really crystallise or unmix.", "cell": "Number 5 of 6. One cell's values scatter about the glass's.", "atoms_in_the_cell": {"Sb": 30, "Se": 67}, "structure": {"method": "A learned potential's quench, last relaxed in r²SCAN+rVV10 by our DFT code.", "cubic_cell_side_angstrom": 14.267, "positions_angstrom": {"Sb": [[10.05, 13.79, 0.06], [7.37, 11.2, 7.11], [7.99, 6.31, 7.38], [1.05, 6.63, 14.18], [13.85, 10.21, 6.57], [10.46, 2.37, 3.47], [3.02, 13.52, 9.01], [4.6, 4.95, 14.24], [5.0, 3.46, 3.86], [7.24, 6.62, 11.42], [8.6, 6.54, 0.49], [5.21, 14.01, 1.56], [11.08, 9.03, 1.04], [9.43, 8.99, 4.66], [11.93, 7.37, 9.4], [5.31, 3.67, 10.23], [1.72, 6.89, 7.35], [4.03, 8.92, 11.6], [1.62, 13.0, 12.48], [13.44, 2.53, 5.58], [6.42, 13.92, 9.91], [1.68, 3.28, 2.49], [14.13, 2.04, 9.42], [1.35, 3.01, 12.89], [12.47, 12.4, 3.1], [10.42, 1.3, 7.73], [2.69, 2.83, 6.95], [13.43, 9.87, 11.53], [3.9, 10.43, 0.71], [12.36, 13.71, 11.11]], "Se": [[13.86, 11.34, 1.03], [10.09, 12.06, 2.07], [5.51, 7.48, 13.3], [4.86, 5.02, 6.03], [2.87, 12.82, 1.17], [12.41, 1.18, 1.79], [7.6, 2.66, 1.34], [6.82, 2.2, 5.22], [11.59, 9.9, 9.69], [5.46, 6.21, 9.53], [6.57, 13.03, 5.38], [5.04, 11.79, 9.49], [3.61, 6.97, 5.5], [7.86, 12.86, 13.17], [6.05, 8.33, 3.08], [3.24, 2.3, 0.58], [2.94, 5.05, 12.22], [8.73, 8.46, 8.72], [7.41, 2.98, 8.72], [7.32, 9.17, 10.51], [14.16, 4.13, 0.56], [4.91, 0.79, 8.05], [8.36, 0.6, 2.18], [3.75, 10.0, 6.46], [11.86, 2.9, 12.75], [4.95, 11.07, 12.68], [2.19, 9.47, 8.19], [8.46, 13.12, 8.53], [8.63, 3.65, 5.02], [10.27, 7.05, 6.24], [13.92, 7.71, 1.95], [9.66, 3.63, 1.02], [11.05, 0.5, 5.32], [10.7, 6.61, 1.96], [10.74, 6.77, 11.73], [2.98, 12.22, 6.16], [12.3, 3.31, 7.95], [2.98, 6.36, 1.61], [9.75, 11.06, 6.13], [6.41, 11.67, 1.84], [0.18, 1.1, 2.99], [1.04, 4.42, 5.61], [9.01, 4.65, 9.19], [0.82, 9.73, 2.22], [13.36, 4.1, 11.36], [11.0, 11.95, 12.43], [0.32, 12.35, 10.19], [12.04, 13.67, 8.4], [14.22, 7.79, 5.72], [12.28, 7.82, 13.14], [3.31, 1.57, 4.35], [13.87, 0.22, 13.29], [12.1, 4.24, 4.16], [6.74, 6.21, 2.41], [2.01, 9.28, 13.24], [2.94, 0.64, 11.3], [6.86, 8.62, 5.3], [10.63, 1.57, 11.34], [12.32, 10.06, 4.29], [8.63, 9.12, 0.23], [6.11, 0.13, 13.37], [0.15, 7.73, 10.31], [1.59, 3.91, 9.29], [6.71, 3.86, 12.34], [1.02, 11.73, 4.97], [1.07, 0.76, 7.29], [5.15, 11.9, 3.93]]}}, "density": {"method": "The volume that VASP's r²SCAN+rVV10 gave after the learned potential's quench.", "known_error": "It was about 4% under the measured density in 32 chalcogenide glasses and films.", "g_per_cm3": 5.11}, "thermal_conductivity": {"method": "Calculated by the harmonic theory of Allen and Feldman, in r²SCAN+rVV10 without spin, by our plane-wave PAW DFT code. That relaxed the cell's atoms again at its volume, to 0.003 eV/Å, and found its force constants by perturbation theory, at 300 eV and Γ. They were interpolated to 4×4×4 wavevectors. The long-ranged forces of the Born charges are left out in this cell, where the filled and empty levels at that k-point, which may be a defect's, lie within 0.5 eV, and the levels there are smeared by 0.05 eV. A mode's diffusivity sums its couplings to the others by the heat flux, and we gave that sum's delta function a Gaussian's standard deviation of 0.35 meV, which is four spacings of the lower half of the modes. The modes have Bose–Einstein statistics, and the structure is frozen at every temperature. Anharmonicity, the long free paths of sound waves, any electrons' heat and a film's interfaces are left out.", "known_error": "It usually reads low, and it failed its check on changes. For about 35 chalcogenide glasses and films at room temperature, it gave a median of about 0.75 of the measured value, and 0.6 to 1.15 for eight in ten. Most bulk selenides read about 0.7, as did Ge₂Sb₂Te₅, the best-measured film, while one laboratory's films and two Te-rich glasses mostly read high. It followed the changes among bulk Ge–Ga–Se glasses, but among like tellurides it did worse than assuming none. Other temperatures are unchecked, and many such glasses soften or crystallise below 600 K.", "at_300_k_w_per_m_k": 0.151, "along_x_y_and_z_at_300_k_w_per_m_k": [0.154, 0.14, 0.158], "by_temperature_w_per_m_k": {"100 K": 0.138, "150 K": 0.146, "200 K": 0.149, "250 K": 0.15, "300 K": 0.151, "400 K": 0.152, "500 K": 0.152, "600 K": 0.152}}, "notes_on_the_results": {"remarks": ["2 of the 6 melts showed Bragg peaks at first, and ended amorphous only when cooled again, faster."]}, "run_times": ["r²SCAN+rVV10 relaxation, perturbation theory and Allen–Feldman sums in our DFT code (97 atoms): 915 s on 16 vCPUs (AMD EPYC)."]}